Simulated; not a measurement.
{"subject": "Segregation of B as an interstitial to the coincidence interface of Al3Sc(111) with O-terminated α-quartz SiO2(0001)", "series": ["Guests as interstitials at the coincidence interface of Al3Sc(111) with O-terminated α-quartz SiO2(0001), in which the guest changes", "B as an interstitial at the interfaces of Al3Sc (L12), in which the other material or the faces that meet changes"], "method": "Plane-wave PAW r²SCAN, at a cutoff of 540 eV, with no spin–orbit coupling, zero-point energy or entropy. The periodic cell has 148 sites and one guest for every 0.87 nm² of the interface, 10.0 Å from its images. Its size is fixed, and its second interface, whose atoms are held, is 15.5 Å away across the Al3Sc. The learned potential PET-MAD proposed forms at the interface from 66 starts. r²SCAN relaxed 7 of those forms, mostly the likeliest to be lowest. The perfect crystal, in a cell of 108 sites, was searched likewise. One of the forms at the interface came instead from our search for this guest's hops. Throughout, the perfect crystal included, the guest is an added atom. It may prefer another sort of site, which isn't compared here. A guest beside a vacancy wasn't tried, and a large one may lie lower there. Nor was it tried on the sites of the SiO2 or inside that, where it may lie lower. Relaxations ran to 0.015 eV/Å, looser than the program's default, on 4 k-points with a Gaussian smearing of 0.25 eV. Each energy is a single point on 27 k-points, at a smearing of 0.15 eV, with a search for lower electronic states, extrapolated to no smearing. In those the program solves a few k-points and interpolates to the rest, which isn't its default, and the search's trials take a coarser mesh. The other cells' meshes are about as dense. The other methods are such single points on r²SCAN's lowest structures, scaled to their own volume of Al3Sc: PBEsol (510 eV, lengths × 0.9961) and RPBE (510 eV, lengths × 1.0128). Neighbours are an element's atoms up to 1.25 times as far as its nearest. A Bader charge is left out where the program warned that the basins are ill-defined. A segregation energy is a form's energy less that of the guest's lowest form in the perfect crystal, so a negative one means that the interface binds it. Whether the guest would dissolve or precipitate isn't tested.", "known_errors": "In our tests on 6 cases at interfaces, twice the area moved the lowest segregation energy by 0.04 eV on average (8% of the mean size, and at most 0.11 eV), and the change in the work of separation by 0.07 eV on average (8% of the mean size, and at most 0.18 eV). Harder searches on other potentials found a form over 0.05 eV lower, in the bulk or at the interface, in none of 20 random cases, and on the faces in 4 of 20. None of those tests had a compound wire or SiO2. An added guest in a conducting compound has many forms. ", "lab_check": "Too few measurements could be compared to pass or fail our segregation energies at interfaces. Against the only one, a loosely measured enthalpy at Al's interface with Al₂O₃, r²SCAN bound the guest too weakly, by 57% of the measured size.", "clean_interface": {"method": "r²SCAN", "surface_cells_of_wire_and_partner": [3, 4], "angle_between_their_shortest_lattice_vectors_deg": 30.0, "wire_strain_percent": 0, "partner_principal_strains_percent": [1.7, 1.7], "wire_thickness_A": 15.5, "partner_thickness_A": 10.6, "wire_atoms_in_a_full_layer": 12, "wire_atoms_added_at_the_interface": 8, "wires_outer_layers": [{"atoms": 8, "spacing_from_the_partners_first_layer_A": 1.27}], "pairs_across_the_interface": {"Al-O": {"shortest_A": 1.75, "within_2.24_A": {"pairs_per_nm2": 10.4, "mean_A": 1.86}}, "Al-Si": {"shortest_A": 2.98}, "Sc-O": {"shortest_A": 2.05, "within_2.83_A": {"pairs_per_nm2": 6.9, "mean_A": 2.21}}, "Sc-Si": {"shortest_A": 3.06, "within_3.37_A": {"pairs_per_nm2": 2.3, "mean_A": 3.07}}}, "parted_face": "The faces keep the interface's own arrangement or number of atoms, so they aren't both perfect.", "work_of_parting_one_layer_within_the_wire_J_m2": 2.08, "bonds_that_the_partners_bare_face_formed_A": {"O-O": [1.46, 1.61, 1.62]}, "partner": "Every layer of it has distorted, by 0.23 to 0.9 Å.", "found_by": "learned potentials' searches over translations and the number of the wire's formula units, with the lowest forms relaxed in r²SCAN. The orientation and termination were chosen, and the interface was kept sharp."}, "doubts": ["Some of these results are doubtful; see the notes after them."], "in_the_perfect_crystal": [{"form": "interstitial", "r²SCAN": {"nearest_site_of_the_clean_cell_A": 2.04, "guest_to_neighbours_A": {"Al": [2.08, 2.08, 2.08, 2.08], "Sc": [2.21, 2.21]}, "guest_Voronoi_volume_A3": 9.5, "largest_move_of_the_host_A": 0.17, "guest_Bader_charge_e": -3.5}}, {"form": "interstitial", "r²SCAN": {"nearest_site_of_the_clean_cell_A": 1.1, "guest_to_neighbours_A": {"Al": [2.02, 2.24, 2.25, 2.25, 2.25]}, "guest_Voronoi_volume_A3": 11.6, "largest_move_of_the_host_A": 0.92, "above_the_lowest_eV": 0.64}}], "at_the_interface": [{"form": "interstitial, 1.3 Å from the plane", "such_places_per_nm2": 1.15, "r²SCAN": {"nearest_site_of_the_clean_cell_A": 2.07, "guest_to_neighbours_A": {"Al": [2.16, 2.18, 2.25, 2.27, 2.41], "Sc": [2.72]}, "guest_Voronoi_volume_A3": 12.7, "largest_move_of_the_host_A": 1.87, "guest_Bader_charge_e": -3.45, "segregation_energy_eV": -1.99}}, {"form": "interstitial, 1.5 Å from the plane", "such_places_per_nm2": 1.15, "r²SCAN": {"nearest_site_of_the_clean_cell_A": 2.14, "guest_to_neighbours_A": {"Al": [2.19, 2.24, 2.36], "Sc": [2.34, 2.38, 2.54], "O": [2.81, 3.08]}, "guest_Voronoi_volume_A3": 13.7, "largest_move_of_the_host_A": 0.57, "guest_Bader_charge_e": -2.75, "segregation_energy_eV": -1.33}}, {"form": "interstitial, 1.2 Å from the plane", "such_places_per_nm2": 1.15, "r²SCAN": {"nearest_site_of_the_clean_cell_A": 0.99, "guest_to_neighbours_A": {"Al": [2.09, 2.15, 2.29, 2.33], "Sc": [2.32, 2.5]}, "guest_Voronoi_volume_A3": 12.8, "largest_move_of_the_host_A": 1.16, "segregation_energy_eV": -1.16}}, {"form": "interstitial, 1.6 Å from the plane", "such_places_per_nm2": 1.15, "r²SCAN": {"nearest_site_of_the_clean_cell_A": 1.54, "guest_to_neighbours_A": {"Al": [2.08, 2.13, 2.19, 2.2, 2.46], "Sc": [2.79]}, "guest_Voronoi_volume_A3": 13.6, "largest_move_of_the_host_A": 0.54, "segregation_energy_eV": -1.1}}, {"form": "interstitial, 1.4 Å from the plane", "such_places_per_nm2": 1.15, "r²SCAN": {"nearest_site_of_the_clean_cell_A": 1.67, "guest_to_neighbours_A": {"Al": [2.07, 2.18, 2.18, 2.22, 2.32], "Sc": [2.52]}, "guest_Voronoi_volume_A3": 12.4, "largest_move_of_the_host_A": 0.82, "segregation_energy_eV": -0.91}}], "lowest_form": {"segregation_energy_eV": {"r²SCAN": -1.99, "PBEsol": -1.84, "RPBE": -1.8}, "agreement": "The methods agree on the sign. In r²SCAN, PBEsol and RPBE the interface binds the guest. They span 0.19 eV, or 10% of the largest."}, "cohesion": {"method": "The cell is parted between its two materials by 13 Å of vacuum, with a dipole correction, and relaxed. The change in the work of separation is the guest's energy on the faces less that in its lowest form at the interface (Rice and Wang's measure), so a positive one strengthens it and a negative one embrittles it. This is ideal brittle parting, with no plasticity, and it matters only as far as the guest gathers there. r²SCAN relaxed 6 of the potential's forms on the faces. The two materials stay joined at the cell's second interface.", "lab_check": "This sort missed its lab check, of the sign of a guest's effect on adhesion. With the guest in the lowest form that counted on either face, r²SCAN (in some cases r²SCAN+rVV10) had the right sign in 12 of 13 cases where it lowers a measured adhesion, and in 6 of 11 where it raises one (3 of 11 before we found values on oxides' faces unsound, and stopped counting them). With the guest kept on the wire's face those were 9 of 13 and 9 of 11. Most of the measurements are loose, and a bare face can be far more reactive than a real one.", "doubts": ["The bare oxygen-rich face is far more reactive than a real one, and the lowest way of pairing its oxygens wasn't searched for.", "Some of these results are doubtful; see the notes after them."], "with_the_guest_on_the_face_of_the_wire": {"form": "added, 0.8 Å beneath the outermost plane of the face of Al3Sc, near a site of Al, whose atom it has pushed out", "r²SCAN": {"site_without_the_guest": {"neighbours": "5 Al at a mean 2.80 Å and 2 Sc at a mean 2.96 Å"}, "guest_to_the_pushed_atom_A": 2.11, "guest_off_that_site_A": 0.91, "guest_to_neighbours_A": {"Al": [2.11, 2.16, 2.21, 2.38, 2.59], "Sc": [2.37, 2.53]}, "guest_Voronoi_volume_A3": 13.1, "largest_move_of_the_host_but_for_the_pushed_atom_A": 0.46, "change_in_work_function_eV": 0.04, "segregation_energy_eV": -1.24}, "change_in_work_of_separation_eV_per_guest": {"r²SCAN": 0.76, "PBEsol": 0.73, "RPBE": 0.73}, "at_this_coverage": {"r²SCAN": {"J_m2": 0.14, "percent_of_the_clean_work": 2.3}}, "agreement": "The methods agree on the sign. In r²SCAN, PBEsol and RPBE it raises the work of this parting, which may not be the easiest. They span 0.03 eV, or 4% of the largest."}, "with_the_guest_on_the_face_of_the_other_material": "No value is given. That parting may be the easier one.", "notes_on_the_results": {"doubts": ["In r²SCAN, PBEsol and RPBE, on the faces, the cell without the guest is magnetic, and the guest can change its moments.", "The clean Al3Sc parts more easily within itself, so this isn't where the joint would break, and its own atoms may also gain by staying on the other face.", "So its faces are metastable, and the value of a guest that disturbs them is unsure by up to about 3.8 eV."]}}, "structure": {"about": "The lowest form at the interface, relaxed in r²SCAN, in Å, from the guest outwards. The interface is normal to z.", "cell": [[8.669, 5.005, 0.0], [-8.669, 5.005, 0.0], [-0.989, 0.614, 26.076]], "atoms": "B 0.00 0.00 0.00; Al -0.05 1.92 0.98; Al 1.82 -0.96 0.73; Al -0.97 1.06 -1.72; Al 0.37 -1.45 -1.70; Al -2.38 0.13 0.37; Al -0.48 -2.60 0.62; Sc 1.88 1.01 -1.68; O 1.11 -2.37 1.70; O 1.59 2.30 1.78; O -1.12 2.12 2.38; Al -2.47 -1.53 -1.79; O 0.94 0.17 3.34; O 2.97 0.08 1.82; O -3.00 -0.47 1.88; O -1.48 -2.61 2.02; Si 2.13 1.11 2.78; Al 0.47 3.52 -1.76; Si -2.32 -1.55 2.85; Al 3.32 -1.49 -1.69; Al 0.49 0.23 -4.12; O -1.46 -0.77 3.99; Sc -3.83 1.02 -1.91; Sc -0.96 -3.96 -1.87; Si -0.11 -0.12 4.54; Sc 4.63 -0.47 0.64; Si 1.82 -3.50 2.66; Al -2.38 0.20 -4.17; Al -0.97 -2.26 -4.15; Si -2.04 3.30 2.93; Sc -0.96 2.73 -4.11; Sc 1.92 -2.27 -4.09; Al -4.87 1.69 0.47; Al 4.79 1.09 -1.79; O 2.84 1.81 4.02; Al 1.93 2.72 -4.12; Al 3.37 0.23 -4.11; O 2.64 -2.78 3.82; O -0.43 1.30 5.25; O -3.41 -2.44 3.65; O -3.48 2.79 3.46; O 0.54 -1.18 5.59; Al -5.29 -1.50 -1.79; O -1.42 4.27 4.09; Sc -3.85 -2.27 -4.20; O -5.88 0.68 1.65; Al 0.50 -4.79 -4.15; O 3.71 -0.95 5.26; Si 4.02 -2.37 4.55; Sc -0.94 -0.58 -6.51; Al 6.22 -1.42 -1.75; O 6.37 -0.69 1.66; O -0.25 -3.76 5.50; O 0.66 3.76 5.47; Si 0.21 2.41 6.24; Si -0.05 4.94 4.60; Si 4.12 2.47 4.75; Al -5.33 0.20 -4.16; Al 4.82 -2.26 -4.17; Al 0.49 1.91 -6.48; Al 1.95 -0.59 -6.47; Sc -6.73 -0.97 0.66; Si 0.14 -2.50 6.45; Al -6.71 1.00 -1.73; Al -2.38 1.92 -6.51; Al 0.50 -3.09 -6.49; O -4.26 1.50 5.63; O 1.52 1.78 6.92; O -4.90 -1.07 5.32; Al 6.23 0.22 -4.15; Al 3.38 1.91 -6.49; Al -3.83 -0.58 -6.51; O -2.98 -0.33 6.97; Al -2.39 -3.09 -6.52; O 4.56 1.47 5.95; Si -4.41 0.07 6.36; O -1.16 -2.19 7.34; Al 7.73 -0.43 0.42; Si 4.30 -0.04 6.46; O -0.90 2.71 7.37; Al 3.39 -3.09 -6.49; O 1.39 -2.89 7.40; Sc 4.83 -0.58 -6.51; O 3.26 -0.01 7.71; Si -2.26 -1.28 8.06; O -7.83 0.38 3.30; Si 2.14 1.05 8.21; O 5.69 -0.73 6.88; Al 0.50 -1.39 -8.85; Al -0.93 1.10 -8.87; Si -2.11 3.54 8.02; Sc 1.95 1.08 -8.82; O 0.99 0.28 9.05; Al -2.38 -1.39 -8.89; O -1.58 -0.32 9.17; O -5.52 0.17 7.52; Sc -6.73 -0.60 -6.50; Al 3.41 -1.40 -8.81; Al 0.50 3.59 -8.85; O -3.36 -2.24 8.74; O -3.06 2.51 8.83; Sc -3.81 1.12 -8.86; Sc -0.93 -3.89 -8.86; O 2.78 2.16 9.16; Al 1.97 -3.91 -8.81; Si -0.33 0.29 9.97; Al 7.72 -0.58 -6.50; Al 4.86 1.11 -8.88; Al -5.25 -1.42 -8.84; Si -6.48 1.12 8.40; O -0.60 -3.14 10.24; O -0.80 1.65 10.70; Si -0.35 -4.66 9.85; Al 6.30 -1.39 -8.87; Si -4.56 -2.21 9.82; Si -4.13 2.39 10.03; O -5.57 2.02 9.42; Al 0.60 0.28 -11.30; O -0.14 -0.66 11.33; O -4.85 -0.73 10.34; O 7.18 -0.28 8.91; Al -0.89 -2.15 -11.23; Sc 1.95 -2.25 -11.09; Al -2.36 0.30 -11.24; Al 1.98 2.80 -11.10; Sc -0.91 2.74 -11.29; Al 3.45 0.28 -11.16; O -3.62 1.33 11.25; O -7.54 0.18 9.20; O 4.62 -1.29 10.96; O 4.51 1.82 11.08; Al 0.54 -4.75 -11.14; O -0.49 4.47 11.27; Sc -3.80 -2.15 -11.33; Al -0.48 -2.44 11.90; Al -5.26 0.32 -11.11; Al -0.39 2.71 12.13; Al 4.83 -2.18 -11.25; Sc -1.93 0.21 12.44; Al 1.13 0.00 12.65; Al 6.29 0.32 -11.22; Al -4.84 -0.05 11.99; Sc 3.92 0.17 12.35; Al -3.15 -2.41 12.48; Al 2.16 2.52 12.70; Al 2.32 -2.49 12.68; Al -3.43 2.74 12.56; Al 6.92 0.21 12.71; Sc -7.60 0.08 12.71"}, "notes_on_the_results": {"doubts": ["A form that counts at the interface moves three or more of the host's atoms by over 0.6 Å in this narrow cell, so its energy may depend on the coverage. "]}, "run_times": ["relaxations with the learned potential PET-MAD, which propose the guest's sites, 4 runs (108 to 148 atoms): 133 to 880 s each on 16 vCPUs (AMD EPYC, Intel Xeon).", "r²SCAN relaxation, 19 runs (108 to 149 atoms): 58 to 395 s each on 8 vCPUs (AMD EPYC, Intel Xeon).", "r²SCAN single point, with a search for lower electronic states, in the DFT code, 3 runs (108 to 109 atoms): 312 to 480 s each on 8 vCPUs (AMD EPYC).", "PBEsol stresses of the perfect crystal, for its lattice, in the DFT code (4 atoms): 5 s on 16 vCPUs (AMD EPYC).", "PBEsol single point, with a search for lower electronic states, in the DFT code, 2 runs (108 to 109 atoms): 141 to 146 s each on 8 vCPUs (AMD EPYC).", "RPBE stresses of the perfect crystal, for its lattice, in the DFT code (4 atoms): 5 s on 16 vCPUs (AMD EPYC).", "RPBE single point, with a search for lower electronic states, in the DFT code, 2 runs (108 to 109 atoms): 171 to 177 s each on 8 vCPUs (AMD EPYC).", "r²SCAN single point, with a search for lower electronic states, in the DFT code, 2 runs (148 atoms): 32 to 56 s each on one H200.", "r²SCAN single point, with a search for lower electronic states, in the DFT code, 4 runs (149 atoms): 43 to 75 s each on one H100.", "r²SCAN single point, with a search for lower electronic states, in the DFT code, 4 runs (149 atoms): 465 to 1,031 s each on 16 vCPUs (AMD EPYC).", "PBEsol single point, with a search for lower electronic states, in the DFT code, 3 runs (149 atoms): 28 to 38 s each on one H100.", "PBEsol single point, with a search for lower electronic states, in the DFT code, 2 runs (148 atoms): 16 to 32 s each on one H200.", "RPBE single point, with a search for lower electronic states, in the DFT code, 2 runs (149 atoms): 37 to 54 s each on one H100.", "RPBE single point, with a search for lower electronic states, in the DFT code, 2 runs (148 atoms): 18 to 41 s each on one H200.", "r²SCAN relaxation, 2 runs (148 to 149 atoms): 30 to 34 s each on one H200.", "r²SCAN relaxation, 2 runs (148 atoms): 677 to 1,033 s each on 16 vCPUs (AMD EPYC, Intel Xeon).", "r²SCAN relaxation, 9 runs (148 to 149 atoms): 25 to 35 s each on one H100.", "RPBE single point, with a search for lower electronic states, in the DFT code (149 atoms): 573 s on 32 vCPUs (Intel Xeon)."]}